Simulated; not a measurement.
{"formula": "CoSb2O4", "space_group": "P4_2/m", "property": "shifts of the vibrations at Γ with pressure", "method": {"name": "harmonic modes at Γ, from force constants by displacements in r²SCAN+U, in cells with 2% less and more volume, with the shape and atoms relaxed, in the same magnetic order", "program": "The DFT code, with our own scripts for the modes and their slopes", "known_error": "We haven't tested a magnet's slopes against measurement, but in 14 insulators without moments, half of 62 measured slopes, all under 10 cm⁻¹ per GPa, were met within 0.4."}, "notes": ["A Grüneisen parameter is −d ln ν/d ln V, and a slope is that times the frequency over the bulk modulus, both at zero pressure and 0 K.", "In our tests, two codes' Grüneisen parameters differed by up to 0.15 for lines above 170 cm⁻¹, and mostly by up to 0.4 for those from 90 to 150, and none under 90 was compared. For a line near 90 cm⁻¹ that pressure softens fast, they were −5.9 and −4.4.", "Polar modes are taken at their transverse frequencies.", "The values leave out spin–orbit coupling.", "The remaining notes are on the crystal's structure and ground state.", "In our tests on oxides, the gap in r²SCAN with a U missed measured ones by 0.5 eV on average, and was about as often too wide as too narrow.", "r²SCAN+U can choose the wrong magnetic order, or give one to a crystal that really has none.", "With a U, an order of the d orbitals can distort a crystal far more than it really does."], "values": {"highest_mode_slope_cm-1_per_GPa": 6.2, "highest_mode_gruneisen_parameter": 0.49, "least_gruneisen_parameter_of_modes_from_50_cm-1": -3.2, "modes": [{"frequency_cm-1": 52, "symmetry": "Eg", "allowed_in": "Raman", "gruneisen_parameter": -1.1, "slope_cm-1_per_GPa": -1.1, "kinetic_energy_and_motion": "Sb 87%"}, {"frequency_cm-1": 58, "symmetry": "Bu", "allowed_in": "neither Raman nor infrared", "gruneisen_parameter": -3.2, "slope_cm-1_per_GPa": -3.2, "kinetic_energy_and_motion": "Sb 73%, O 20%"}, {"frequency_cm-1": 59, "symmetry": "Bg", "allowed_in": "Raman", "gruneisen_parameter": 1.9, "slope_cm-1_per_GPa": 1.9, "kinetic_energy_and_motion": "Sb 79%, O 20%"}, {"frequency_cm-1": 81, "symmetry": "Ag", "allowed_in": "Raman", "gruneisen_parameter": 0.1, "slope_cm-1_per_GPa": 0.2, "kinetic_energy_and_motion": "Sb 83%"}, {"frequency_cm-1": 86, "symmetry": "Eu", "allowed_in": "infrared", "gruneisen_parameter": 0.9, "slope_cm-1_per_GPa": 1.3, "kinetic_energy_and_motion": "Sb 79%"}, {"frequency_cm-1": 95, "symmetry": "Eu", "allowed_in": "infrared", "gruneisen_parameter": 1.4, "slope_cm-1_per_GPa": 2.2, "kinetic_energy_and_motion": "Sb 69%, Co 17%"}, {"frequency_cm-1": 97, "symmetry": "Ag", "allowed_in": "Raman", "gruneisen_parameter": 1.7, "slope_cm-1_per_GPa": 2.9, "kinetic_energy_and_motion": "Sb 82%, O 18%"}, {"frequency_cm-1": 98, "symmetry": "Au", "allowed_in": "infrared", "gruneisen_parameter": -0.1, "slope_cm-1_per_GPa": -0.1, "kinetic_energy_and_motion": "O 47%, Co 29%, Sb 23%"}, {"frequency_cm-1": 111, "symmetry": "Ag", "allowed_in": "Raman", "gruneisen_parameter": 1.0, "slope_cm-1_per_GPa": 1.9, "kinetic_energy_and_motion": "Sb 88%"}, {"frequency_cm-1": 115, "symmetry": "Bu", "allowed_in": "neither Raman nor infrared", "gruneisen_parameter": -0.2, "slope_cm-1_per_GPa": -0.4, "kinetic_energy_and_motion": "O 47%, Co 34%, Sb 19%"}, {"frequency_cm-1": 117, "symmetry": "Eg", "allowed_in": "Raman", "gruneisen_parameter": -1.3, "slope_cm-1_per_GPa": -2.7, "kinetic_energy_and_motion": "O 77%"}, {"frequency_cm-1": 124, "symmetry": "Bg", "allowed_in": "Raman", "gruneisen_parameter": 0.6, "slope_cm-1_per_GPa": 1.2, "kinetic_energy_and_motion": "Sb 92%"}, {"frequency_cm-1": 126, "symmetry": "Bg", "allowed_in": "Raman", "gruneisen_parameter": 1.3, "slope_cm-1_per_GPa": 2.8, "kinetic_energy_and_motion": "Sb 87%"}, {"frequency_cm-1": 141, "symmetry": "Eg", "allowed_in": "Raman", "gruneisen_parameter": 0.7, "slope_cm-1_per_GPa": 1.6, "kinetic_energy_and_motion": "Co 45%, Sb 33%, O 22%"}, {"frequency_cm-1": 142, "symmetry": "Eu", "allowed_in": "infrared", "gruneisen_parameter": 0.3, "slope_cm-1_per_GPa": 0.8, "kinetic_energy_and_motion": "Sb 67%, O 28%"}, {"frequency_cm-1": 148, "symmetry": "Bu", "allowed_in": "neither Raman nor infrared", "gruneisen_parameter": 0.1, "slope_cm-1_per_GPa": 0.1, "kinetic_energy_and_motion": "O 65%, Co 35%"}, {"frequency_cm-1": 163, "symmetry": "Ag", "allowed_in": "Raman", "gruneisen_parameter": 1.2, "slope_cm-1_per_GPa": 3.3, "kinetic_energy_and_motion": "Sb 69%, O 31%"}, {"frequency_cm-1": 163, "symmetry": "Eu", "allowed_in": "infrared", "gruneisen_parameter": 0.9, "slope_cm-1_per_GPa": 2.5, "kinetic_energy_and_motion": "Co 40%, O 39%, Sb 21%"}, {"frequency_cm-1": 177, "symmetry": "Bg", "allowed_in": "Raman", "gruneisen_parameter": 1.14, "slope_cm-1_per_GPa": 3.5, "kinetic_energy_and_motion": "Sb 84%, O 16%"}, {"frequency_cm-1": 178, "symmetry": "Au", "allowed_in": "infrared", "gruneisen_parameter": -0.12, "slope_cm-1_per_GPa": -0.4, "kinetic_energy_and_motion": "O 66%, Co 29%"}, {"frequency_cm-1": 182, "symmetry": "Au", "allowed_in": "infrared", "gruneisen_parameter": 0.5, "slope_cm-1_per_GPa": 1.6, "kinetic_energy_and_motion": "Sb 82%, O 17%"}, {"frequency_cm-1": 189, "symmetry": "Eg", "allowed_in": "Raman", "gruneisen_parameter": 0.86, "slope_cm-1_per_GPa": 2.8, "kinetic_energy_and_motion": "Co 84%"}, {"frequency_cm-1": 194, "symmetry": "Ag", "allowed_in": "Raman", "gruneisen_parameter": -0.07, "slope_cm-1_per_GPa": -0.2, "kinetic_energy_and_motion": "O 71%, Co 22%"}, {"frequency_cm-1": 197, "symmetry": "Bu", "allowed_in": "neither Raman nor infrared", "gruneisen_parameter": 0.39, "slope_cm-1_per_GPa": 1.3, "kinetic_energy_and_motion": "Sb 93%"}, {"frequency_cm-1": 227, "symmetry": "Eg", "allowed_in": "Raman", "gruneisen_parameter": 1.62, "slope_cm-1_per_GPa": 6.4, "kinetic_energy_and_motion": "Co 50%, Sb 45%"}, {"frequency_cm-1": 227, "symmetry": "Bg", "allowed_in": "Raman", "gruneisen_parameter": -0.03, "slope_cm-1_per_GPa": -0.1, "kinetic_energy_and_motion": "Co 54%, O 45%"}, {"frequency_cm-1": 228, "symmetry": "Eu", "allowed_in": "infrared", "gruneisen_parameter": 1.52, "slope_cm-1_per_GPa": 6.0, "kinetic_energy_and_motion": "Co 56%, Sb 36%"}, {"frequency_cm-1": 251, "symmetry": "Bg", "allowed_in": "Raman", "gruneisen_parameter": -0.03, "slope_cm-1_per_GPa": -0.1, "kinetic_energy_and_motion": "O 82%"}, {"frequency_cm-1": 256, "symmetry": "Eu", "allowed_in": "infrared", "gruneisen_parameter": 0.29, "slope_cm-1_per_GPa": 1.3, "kinetic_energy_and_motion": "O 74%, Co 22%"}, {"frequency_cm-1": 292, "symmetry": "Ag", "allowed_in": "Raman", "gruneisen_parameter": 0.32, "slope_cm-1_per_GPa": 1.6, "kinetic_energy_and_motion": "Co 58%, O 32%"}, {"frequency_cm-1": 297, "symmetry": "Eg", "allowed_in": "Raman", "gruneisen_parameter": 0.59, "slope_cm-1_per_GPa": 3.1, "kinetic_energy_and_motion": "O 97%; stretches Co–O"}, {"frequency_cm-1": 301, "symmetry": "Ag", "allowed_in": "Raman", "gruneisen_parameter": 0.43, "slope_cm-1_per_GPa": 2.2, "kinetic_energy_and_motion": "O 73%, Sb 24%"}, {"frequency_cm-1": 330, "symmetry": "Eu", "allowed_in": "infrared", "gruneisen_parameter": 0.77, "slope_cm-1_per_GPa": 4.4, "kinetic_energy_and_motion": "O 84%"}, {"frequency_cm-1": 342, "symmetry": "Eu", "allowed_in": "infrared", "gruneisen_parameter": 0.53, "slope_cm-1_per_GPa": 3.2, "kinetic_energy_and_motion": "O 53%, Co 28%, Sb 20%; stretches Co–O"}, {"frequency_cm-1": 344, "symmetry": "Bg", "allowed_in": "Raman", "gruneisen_parameter": 0.57, "slope_cm-1_per_GPa": 3.4, "kinetic_energy_and_motion": "O 58%, Co 33%; stretches Co–O"}, {"frequency_cm-1": 350, "symmetry": "Au", "allowed_in": "infrared", "gruneisen_parameter": 0.34, "slope_cm-1_per_GPa": 2.1, "kinetic_energy_and_motion": "O 83%; stretches Co–O"}, {"frequency_cm-1": 362, "symmetry": "Bg", "allowed_in": "Raman", "gruneisen_parameter": 0.83, "slope_cm-1_per_GPa": 5.2, "kinetic_energy_and_motion": "O 84%, Sb 15%"}, {"frequency_cm-1": 364, "symmetry": "Bu", "allowed_in": "neither Raman nor infrared", "gruneisen_parameter": 0.53, "slope_cm-1_per_GPa": 3.3, "kinetic_energy_and_motion": "O 76%, Co 24%; stretches Co–O"}, {"frequency_cm-1": 367, "symmetry": "Au", "allowed_in": "infrared", "gruneisen_parameter": 0.63, "slope_cm-1_per_GPa": 4.0, "kinetic_energy_and_motion": "O 78%, Co 19%; stretches Co–O"}, {"frequency_cm-1": 388, "symmetry": "Ag", "allowed_in": "Raman", "gruneisen_parameter": 0.9, "slope_cm-1_per_GPa": 6.0, "kinetic_energy_and_motion": "O 81%"}, {"frequency_cm-1": 404, "symmetry": "Eg", "allowed_in": "Raman", "gruneisen_parameter": 0.54, "slope_cm-1_per_GPa": 3.8, "kinetic_energy_and_motion": "O 89%; stretches Co–O"}, {"frequency_cm-1": 423, "symmetry": "Bu", "allowed_in": "neither Raman nor infrared", "gruneisen_parameter": 0.68, "slope_cm-1_per_GPa": 5.0, "kinetic_energy_and_motion": "O 100%; stretches Co–O"}, {"frequency_cm-1": 457, "symmetry": "Ag", "allowed_in": "Raman", "gruneisen_parameter": 0.84, "slope_cm-1_per_GPa": 6.7, "kinetic_energy_and_motion": "O 89%; stretches Co–O and Sb–O"}, {"frequency_cm-1": 474, "symmetry": "Eg", "allowed_in": "Raman", "gruneisen_parameter": 1.3, "slope_cm-1_per_GPa": 10.7, "kinetic_energy_and_motion": "O 96%; stretches Co–O"}, {"frequency_cm-1": 479, "symmetry": "Bu", "allowed_in": "neither Raman nor infrared", "gruneisen_parameter": 1.01, "slope_cm-1_per_GPa": 8.4, "kinetic_energy_and_motion": "O 93%; stretches Co–O"}, {"frequency_cm-1": 480, "symmetry": "Eu", "allowed_in": "infrared", "gruneisen_parameter": 0.91, "slope_cm-1_per_GPa": 7.6, "kinetic_energy_and_motion": "O 89%; stretches Co–O and Sb–O"}, {"frequency_cm-1": 514, "symmetry": "Au", "allowed_in": "infrared", "gruneisen_parameter": 0.98, "slope_cm-1_per_GPa": 8.8, "kinetic_energy_and_motion": "O 98%; stretches Co–O"}, {"frequency_cm-1": 521, "symmetry": "Bg", "allowed_in": "Raman", "gruneisen_parameter": 1.09, "slope_cm-1_per_GPa": 9.9, "kinetic_energy_and_motion": "O 92%; stretches Co–O and Sb–O"}, {"frequency_cm-1": 564, "symmetry": "Eg", "allowed_in": "Raman", "gruneisen_parameter": 0.86, "slope_cm-1_per_GPa": 8.4, "kinetic_energy_and_motion": "O 93%; stretches Sb–O"}, {"frequency_cm-1": 567, "symmetry": "Bu", "allowed_in": "neither Raman nor infrared", "gruneisen_parameter": 0.86, "slope_cm-1_per_GPa": 8.5, "kinetic_energy_and_motion": "O 93%; stretches Sb–O"}, {"frequency_cm-1": 568, "symmetry": "Au", "allowed_in": "infrared", "gruneisen_parameter": 0.88, "slope_cm-1_per_GPa": 8.6, "kinetic_energy_and_motion": "O 93%; stretches Sb–O"}, {"frequency_cm-1": 589, "symmetry": "Eu", "allowed_in": "infrared", "gruneisen_parameter": 0.59, "slope_cm-1_per_GPa": 6.0, "kinetic_energy_and_motion": "O 93%; stretches Sb–O"}, {"frequency_cm-1": 593, "symmetry": "Ag", "allowed_in": "Raman", "gruneisen_parameter": 0.29, "slope_cm-1_per_GPa": 3.0, "kinetic_energy_and_motion": "O 92%; stretches Sb–O"}, {"frequency_cm-1": 620, "symmetry": "Bg", "allowed_in": "Raman", "gruneisen_parameter": 0.22, "slope_cm-1_per_GPa": 2.4, "kinetic_energy_and_motion": "O 95%; stretches Sb–O"}, {"frequency_cm-1": 623, "symmetry": "Eu", "allowed_in": "infrared", "gruneisen_parameter": 0.19, "slope_cm-1_per_GPa": 2.0, "kinetic_energy_and_motion": "O 92%; stretches Sb–O"}, {"frequency_cm-1": 668, "symmetry": "Ag", "allowed_in": "Raman", "gruneisen_parameter": 0.16, "slope_cm-1_per_GPa": 1.8, "kinetic_energy_and_motion": "O 95%; stretches Sb–O and Co–O"}, {"frequency_cm-1": 688, "symmetry": "Bg", "allowed_in": "Raman", "gruneisen_parameter": 0.5, "slope_cm-1_per_GPa": 6.0, "kinetic_energy_and_motion": "O 94%; stretches Sb–O"}, {"frequency_cm-1": 698, "symmetry": "Eu", "allowed_in": "infrared", "gruneisen_parameter": 0.5, "slope_cm-1_per_GPa": 6.1, "kinetic_energy_and_motion": "O 94%; stretches Sb–O"}, {"frequency_cm-1": 711, "symmetry": "Bg", "allowed_in": "Raman", "gruneisen_parameter": 0.13, "slope_cm-1_per_GPa": 1.6, "kinetic_energy_and_motion": "O 92%; stretches Sb–O"}, {"frequency_cm-1": 734, "symmetry": "Ag", "allowed_in": "Raman", "gruneisen_parameter": 0.49, "slope_cm-1_per_GPa": 6.2, "kinetic_energy_and_motion": "O 93%; stretches Sb–O"}], "bulk_modulus_GPa": 58, "percent_change_of_axes_for_1_percent_of_volume": {"a": 0.39, "c": 0.21}}, "structure": {"cell": {"a": 8.542, "c": 5.962}, "sites": [["Co", "4i", 0, 0.5, 0.246], ["Sb", "4j", 0.165, 0.1722, 0], ["Sb", "4j", 0.3348, 0.6784, 0], ["O", "4j", 0.1384, 0.3985, 0], ["O", "4j", 0.3616, 0.904, 0], ["O", "8k", 0.1771, 0.6799, 0.2483]], "relaxed_in": "r²SCAN+U (U = 2.3 eV on Co)", "starting_structure": "a calculated one from the Materials Project"}, "ground_state": {"method": "r²SCAN+U", "program": "dft", "energy_above_hull_meV_per_atom": 0, "magnetic_order": "antiferromagnetic"}, "notes_on_the_results": {"notes": ["A separate calculation of its harmonic spectrum, by frozen waves, found no imaginary mode at its own wavevectors.", "The remaining notes are on the crystal's structure and ground state.", "The crystal's structure is within 0.1 Å of space group P4_2/mbc.", "The crystal's relaxation began in space group P4_2/mbc with 28 atoms in the primitive cell, and didn't keep that symmetry."]}, "run_times": {"this_property": ["r²SCAN+U relaxation in a fixed cell, 5 runs (28 atoms, 90 k-points, spin-polarised): from 51 s (2 steps) to 2.4 min (6 steps) on 16 vCPUs (AMD EPYC), summing to 7.9 min.", "r²SCAN+U finite-difference Γ-point phonons with their ground state, 3 runs (28 atoms, 54 k-points, spin-polarised): 24 to 37 min each on 16 vCPUs (AMD EPYC), summing to 88 min.", "Together these used 26 vCPU-hours."]}}